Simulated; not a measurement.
{"formula": "Cu2GeO4", "space_group": "I4_1/amd", "property": "surface energy and band edges", "of": {"face": "(0 0 1)", "terminations": ["Ge, with 2 O at 1.03 Å beneath it as cut", "2 O, with 2 Cu at 0.20 Å beneath it as cut"]}, "method": {"name": "r²SCAN on a slab", "program": "dft"}, "notes": ["The cut breaks 6.5 Ge–O (1.77 Å) bonds per nm², besides 13.0 Cu–O (2.65 Å) contacts, for the two new faces together.", "The slab's two sides differ, so its energy and stress are their means, and any pair of numbers is in the order of the terminations.", "The slab is bare and stoichiometric. A learned potential (PET-OMat) chose its cut and starting positions, from which r²SCAN relaxed it, with its middle held.", "The remaining notes are on the crystal's structure and ground state.", "r²SCAN can choose the wrong magnetic order, or give one to a crystal that really has none."], "caution": "Some of these results are doubtful; see the notes after them.", "values": {"mean_surface_energy_J_per_m2": null, "ionisation_energy_eV": null, "electron_affinity_eV": null}, "structure": {"origin_choice": 2, "cell": {"a": 5.556, "c": 9.809}, "sites": [["Cu", "8c", 0, 0, 0], ["Ge", "4b", 0, 0.25, 0.375], ["O", "16h", 0, 0.0094, 0.73]], "relaxed_in": "r²SCAN", "starting_structure": "a calculated one from the Materials Project", "slab": {"atoms": 140, "thickness_A": 24.5, "surface_cell": {"a": 7.86, "b": 7.86, "gamma": 90.0}}}, "ground_state": {"method": "r²SCAN", "program": "dft", "energy_above_hull_meV_per_atom": 42, "magnetic_order": "antiferromagnetic"}, "notes_on_the_results": {"notes": ["The slab, or the cell that it's set against, may not have kept the crystal's state of spins and orbitals, since the slab has under a quarter of that cell's gap. So its figures are unreliable, and none is given as a value.", "The remaining notes are on the crystal's structure and ground state.", "Without a U, the gap in r²SCAN of a compound with moments on an open d shell can be several times too narrow."], "on_the_method": {"known_error": "None applies, since it gives no value."}}, "run_times": {"this_property": ["The learned potential PET-OMat, first guess at the structure, which DFT may not use (28 atoms): 8 s on 4 vCPUs (Intel Xeon).", "The learned potential PET-OMat, screening and relaxations of candidate slabs, 4 runs: from 85 s (at most 96 atoms, 1 face) to 10 min (at most 184 atoms, 8 faces) on 16 vCPUs, summing to 17 min.", "r²SCAN relaxation in a fixed cell, 8 runs (spin-polarised, cell with vacuum): from 8.4 min (56 atoms, 9 k-points, 6 steps) to 1.7 h (140 atoms, 9 k-points, 6 steps) on 16 vCPUs, summing to 5.4 h.", "r²SCAN single point, 15 runs (spin-polarised): from 35 s (28 atoms, 5×5×5 k-mesh) to 22 min (84 atoms, 25 k-points, cell with vacuum) on 16 vCPUs, summing to 1.8 h.", "r²SCAN single point (28 atoms, 45 k-points, spin-polarised): 51 s on 4 vCPUs (AMD EPYC).", "r²SCAN single point (140 atoms, 16 k-points, spin-polarised, cell with vacuum): 30 min on 32 vCPUs (AMD EPYC).", "r²SCAN single point with band energies, 3 runs (spin-polarised, cell with vacuum): from 21 min (84 atoms, 20 k-points, bands at 16 k-points) to 62 min (84 atoms, 25 k-points, bands at 20 k-points) on 16 vCPUs, summing to 2.4 h.", "r²SCAN single point with band energies (28 atoms, 32 k-points, bands at 1 k-point, spin-polarised): 40 s on 4 vCPUs (AMD EPYC).", "r²SCAN single point with band energies (140 atoms, 16 k-points, bands at 20 k-points, spin-polarised, cell with vacuum): 40 min on 32 vCPUs (AMD EPYC).", "HSE06 single point with band energies (28 atoms, 32 k-points, bands at 4 k-points, spin-polarised): 7.8 min on 16 vCPUs (AMD EPYC).", "HSE06 single point, unfinished (56 atoms, 9 k-points, spin-polarised, cell with vacuum): 20 h on 16 vCPUs (AMD EPYC).", "HSE06 single point, unfinished (84 atoms, 9 k-points, spin-polarised, cell with vacuum): 20 h on 32 vCPUs (AMD EPYC).", "HSE06 single point (84 atoms, 4 k-points, spin-polarised, cell with vacuum): 75 min on 32 vCPUs (AMD EPYC).", "HSE06 single point (56 atoms, 9 k-points, spin-polarised, cell with vacuum): 91 min on 16 vCPUs (AMD EPYC).", "Together these used 1221 vCPU-hours.", "These runs were for 4 cuts of its faces together."]}}